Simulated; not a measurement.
{"formula": "NbNiRhGa", "space_group": "I-4m2", "property": "relaxed structure and formation energy", "method": {"name": "r²SCAN", "program": "dft", "known_error": "On magnetic metals in our tests, it missed measured formation enthalpies by 0.08 eV per atom and volumes by 2% on average. Its competing phases and elements may have used any of our builds. Put on one zero, their energies agreed within 0.13 meV per atom in nine of ten, but about one magnetic run in fifty ended in another state."}, "notes": ["A learned potential took the relaxation's first steps, and DFT finished it. No distortion of lower symmetry was looked for, except any that an order of spins or orbitals brings, so the crystal may be unstable against one.", "The hull is built from a list of measured and predicted phases of these elements, in the same method. Most of those were relaxed by a learned potential and then loosely by DFT, which in a few left the potential's cell as it was.", "In our tests the cohesive energies of 22 transition metals missed by 0.4 eV per atom on average, and a compound carries its elements' errors in proportion.", "The states at the Fermi level are averaged over about 0.1 eV.", "Our list of phases has no other structure of this formula, so none was compared.", "r²SCAN can give a metal moments that are too large, or that the real one lacks, and can choose the wrong order."], "structure": {"cell": {"a": 3.984, "c": 7.081}, "sites": [["Nb", "2a", 0, 0, 0], ["Ni", "2c", 0, 0.5, 0.25], ["Rh", "2d", 0, 0.5, 0.75], ["Ga", "2b", 0, 0, 0.5]], "relaxed_in": "r²SCAN", "before_relaxation": {"source": "a calculated one from the Alexandria database", "space_group": "I-4m2", "cell": {"a": 3.931, "c": 7.454}, "sites": [["Nb", "2a", 0, 0, 0], ["Ni", "2c", 0, 0.5, 0.25], ["Rh", "2d", 0, 0.5, 0.75], ["Ga", "2b", 0, 0, 0.5]]}}, "values": {"formation_energy_eV_per_atom": -0.488, "energy_above_hull_meV_per_atom": 56, "cohesive_energy_eV_per_atom": 5.33, "band_gap_eV": 0.0, "states_at_fermi_level_per_eV_per_atom": 0.16, "unenhanced_sommerfeld_coefficient_mJ_per_K2_per_mol_of_atoms": 0.38, "density_g_per_cm3": 9.58, "volume_Å3_per_atom": 14.05, "magnetic_order": "ferromagnetic", "kind_of_order_is_decided_in_this_method": true, "net_moment_μB_per_formula_unit": 1.03, "dimensions_of_bonding": 3, "is_polar": false, "nearest_neighbours_Å": {"Nb–Ni": 2.67, "Nb–Rh": 2.67, "Ni–Ga": 2.67}, "neighbours": {"Nb": "4 Ni at 2.67 Å, 4 Rh at 2.67 Å and 4 Ga at 2.82 Å [cuboctahedron]", "Ni": "4 Nb at 2.67 Å, 4 Ga at 2.67 Å and 4 Rh at 2.82 Å [cuboctahedron]", "Rh": "4 Nb at 2.67 Å, 4 Ga at 2.67 Å and 4 Ni at 2.82 Å [cuboctahedron]", "Ga": "4 Ni at 2.67 Å, 4 Rh at 2.67 Å and 4 Nb at 2.82 Å [cuboctahedron]"}, "shortest_distances_of_other_pairs_Å": {"Nb–Nb": 3.98, "Ni–Ni": 3.98, "Rh–Rh": 3.98, "Ga–Ga": 3.98}, "lowest_mixture_of_other_formulas": [{"formula": "Ni2NbGa", "space_group": "P6_3/mmc", "share_of_atoms": 0.5, "formation_energy_eV_per_atom": -0.4, "structure_is_from": "Alexandria"}, {"formula": "Rh2NbGa", "space_group": "I4/mmm", "share_of_atoms": 0.5, "formation_energy_eV_per_atom": -0.687, "structure_is_from": "Alexandria"}], "energy_above_that_mixture_meV_per_atom": 56}, "notes_on_the_results": {"notes": ["The formation energy is relative to bcc Nb, ferromagnetic fcc Ni, fcc Rh and α-Ga.", "It has no gap, as the valence and conduction bands overlap, by at least 0.49 eV."]}, "run_times": {"relaxation_and_ground_state": ["The learned potential PET-OMat, first guess at the structure, which DFT may not use (4 atoms): 10 s on 4 vCPUs (AMD EPYC).", "r²SCAN single point, 11 runs: from 7 s (4 atoms, 600 k-points, light settings) to 39 s (16 atoms, 200 k-points, spin-polarised, light settings) on 4 vCPUs (AMD EPYC), summing to 3.2 min.", "r²SCAN single point, 3 runs (spin-polarised): from 20 s (8 atoms, 810 k-points) to 22 s (16 atoms, 216 k-points, light settings) on 16 vCPUs (AMD EPYC), summing to 64 s.", "r²SCAN relaxation (4 atoms, 800 k-points, spin-polarised, 6 steps): 28 s on 4 vCPUs (AMD EPYC).", "r²SCAN relaxation, 2 runs (spin-polarised): 26 s (4 atoms, 3,888 k-points, 5 steps) and 33 s (8 atoms, 810 k-points, 4 steps) on 16 vCPUs (AMD EPYC).", "r²SCAN single point with band energies, 2 runs (4 atoms, 3,888 k-points, spin-polarised): 22 s (bands at 336 k-points) and 24 s (bands at 1,195 k-points) on 16 vCPUs (AMD EPYC).", "r²SCAN single point with band energies (4 atoms, 3,888 k-points, bands at 55 k-points, spin-polarised): 44 s on 4 vCPUs (AMD EPYC).", "Together these used 63 vCPU-minutes."]}}